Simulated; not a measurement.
{"formula": "MoGaGe", "space_group": "P3_212", "property": "orbital make-up of the electronic states", "method": {"name": "r²SCAN, with Löwdin's projections of the states", "program": "our DFT code", "known_error": "In our tests on 61 crystals, our DFT code and VASP agreed within 0.05 eV on a centre and 1 point on a share nine times in ten, but another choice of orbitals often changes a share by 10 to 60% of itself, and typically moves a centre by 0.1 eV, or by 0.3 for an early metal's d and 0.7 for a metal's p."}, "notes": ["Our DFT code projects the states on free atoms' orbitals, made orthogonal by Löwdin's method, and our own script averages over energy, so counts and shares are approximate.", "A shell's centre is the mean energy of the middle 80% of its filled states, over all its element's atoms, and its marks are the means around their 10% and 90% points. Its count includes its share of the bonds, so a formally empty shell has one too.", "Energies are from the Fermi level, and states are counted down to −17 eV. A shell may have gaps between its marks, so its centre is a mean and needn't be a level. Weight in a distant band can pull a mark far out, and the centre too.", "Densities of states are of both spins, and are converged to about 5%, except beside narrow peaks and in dips. Those at the Fermi level are averaged over about 0.1 eV, so beside a steep edge they take in its tail.", "The rest of the states lies in shells that aren't named, such as most elements' outer s, or in no orbital, as between the atoms. Most metals' empty p shells aren't projected on, so their neighbours' counts and shares take in part of that weight."], "values": {"filled_shells": {"Mo 4d": {"electrons_per_atom": 5.5, "centre_eV": -2.35, "lower_mark_eV": -6.1, "upper_mark_eV": -0.7}, "Ga 4s": {"electrons_per_atom": 1.0, "centre_eV": -6.7, "lower_mark_eV": -11.0, "upper_mark_eV": -2.4}, "Ga 4p": {"electrons_per_atom": 2.1, "centre_eV": -4.23, "lower_mark_eV": -10.4, "upper_mark_eV": -1.2}, "Ge 4s": {"electrons_per_atom": 1.2, "centre_eV": -8.82, "lower_mark_eV": -11.7, "upper_mark_eV": -3.4}, "Ge 4p": {"electrons_per_atom": 2.6, "centre_eV": -3.97, "lower_mark_eV": -8.4, "upper_mark_eV": -1.4}}, "states_at_the_fermi_level_per_eV_per_atom": 0.62, "mean_states_per_eV_per_atom_in_ranges_from_the_fermi_level": {"−1.5 to 0 eV": 0.52, "−0.3 to 0 eV": 0.39, "0 to 0.3 eV": 0.55, "0 to 1.5 eV": 0.31}, "shares_at_the_fermi_level_percent": {"Mo 4d": 80, "Ga 4p": 8, "Ge 4p": 6, "Ge 4s": 2, "Ga 4s": 2, "the rest": 2}, "states_at_the_fermi_level_per_eV_per_atom_of_its_element": {"Mo 4d": 1.49, "Ga 4s": 0.029, "Ga 4p": 0.15, "Ge 4s": 0.029, "Ge 4p": 0.12}}, "structure": {"cell": {"a": 4.842, "c": 6.659}, "sites": [["Mo", "3a", 0.1621, 0.8379, "2/3"], ["Ga", "3a", 0.4973, 0.5027, "2/3"], ["Ge", "3a", 0.8277, 0.1723, "2/3"]], "relaxed_in": "r²SCAN", "starting_structure": "a calculated one, made by putting other elements into a structure from the Materials Project or the Crystallography Open Database and relaxing it with the learned potential PET-OMat"}, "ground_state": {"method": "r²SCAN", "program": "our DFT code", "energy_above_hull_meV_per_atom": 20, "magnetic_order": "none"}, "notes_on_the_results": {"notes": ["Within 1.5 eV of the Fermi level the density of states, per eV and atom and averaged over about 0.1 eV, is highest (0.89) at −1.40 eV. It stays above half of that from −2.83 to −0.78 eV, which reaches beyond those 1.5 eV. Unaveraged, it is under 0.002, as in a gap or a very light band, from about +1.02 to +1.22 eV."]}, "run_times": {"this_property": ["Our DFT code, r²SCAN single point with density of states (9 atoms, 486 k-points, 2,560-point k-mesh for the density of states): 31 s on 16 vCPUs (AMD EPYC)."]}}